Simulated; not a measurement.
{"formula": "Ca2NbPt3Ge4", "space_group": "P-4m2", "property": "relaxed structure and formation energy", "method": {"name": "r²SCAN", "program": "our DFT code", "known_error": "On alloys and other crystals with few anions or none in our tests, it missed measured formation enthalpies by 0.05 eV per atom and volumes by 1.5% on average. Its competing phases and elements may have used any of our builds. Put on one zero, their energies agreed within 0.13 meV per atom in nine of ten, but about one magnetic run in fifty ended in another state."}, "notes": ["A learned potential took the relaxation's first steps, and DFT finished it. No distortion of lower symmetry was looked for, except any that an order of spins or orbitals brings, so the crystal may be unstable against one.", "The values with spin–orbit coupling rest on a further run, with no atom moved. All the others leave it out. In our tests on six compounds, our DFT code and VASP differed by 0.01 eV per atom on average in the coupling's effect on the formation energy.", "The hull is built from a list of measured and predicted phases of these elements, in the same method. Most of those were relaxed by a learned potential and then loosely by DFT, which in a few left the potential's cell as it was.", "In our tests the cohesive energies of 22 transition metals missed by 0.4 eV per atom on average, and a compound carries its elements' errors in proportion.", "The states at the Fermi level are averaged over about 0.1 eV.", "A label such as Pt1 counts that element's sites, in the structure's order.", "Our list of phases has no other structure of this formula, so none was compared."], "structure": {"cell": {"a": 4.176, "c": 10.976}, "sites": [["Ca", "2g", 0, 0.5, 0.2555], ["Nb", "1a", 0, 0, 0], ["Pt", "1b", 0.5, 0.5, 0], ["Pt", "2g", 0, 0.5, 0.627], ["Ge", "1c", 0.5, 0.5, 0.5], ["Ge", "1d", 0, 0, 0.5], ["Ge", "2g", 0, 0.5, 0.8563]], "relaxed_in": "r²SCAN", "before_relaxation": {"source": "a calculated one from the Alexandria database", "space_group": "P-4m2", "cell": {"a": 4.211, "c": 11.065}, "sites": [["Ca", "2g", 0, 0.5, 0.2541], ["Nb", "1a", 0, 0, 0], ["Pt", "1b", 0.5, 0.5, 0], ["Pt", "2g", 0, 0.5, 0.6283], ["Ge", "1c", 0.5, 0.5, 0.5], ["Ge", "1d", 0, 0, 0.5], ["Ge", "2g", 0, 0.5, 0.8571]]}}, "values": {"formation_energy_eV_per_atom": -0.758, "energy_above_hull_meV_per_atom": 57, "cohesive_energy_eV_per_atom": 5.07, "band_gap_eV": 0.0, "states_at_fermi_level_per_eV_per_atom": 0.38, "unenhanced_sommerfeld_coefficient_mJ_per_K2_per_mol_of_atoms": 0.9, "density_g_per_cm3": 9.1, "volume_Å3_per_atom": 19.14, "magnetic_order": "none", "formation_energy_with_spin_orbit_eV_per_atom": -0.747, "band_gap_with_spin_orbit_eV": 0.0, "states_at_fermi_level_with_spin_orbit_per_eV_per_atom": 0.39, "dimensions_of_bonding": 3, "is_polar": false, "nearest_neighbours_Å": {"Pt–Ge": 2.51, "Nb–Ge": 2.62, "Ca–Ge": 3.2}, "neighbours": {"Ca": "8 Ge (4 at 3.20 and 4 at 3.40 Å), 6 Pt (4 at 3.22 and 2 at 3.50 Å) and 2 Nb at 3.50 Å", "Nb": "4 Ge at 2.62 Å, 4 Pt at 2.95 Å and 4 Ca at 3.50 Å", "Pt1": "4 Ge at 2.62 Å, 4 Nb at 2.95 Å and 4 Ca at 3.50 Å", "Pt2": "5 Ge (4 at 2.51 and 1 at 2.52 Å) and 4 Ca at 3.22 Å", "Ge1 and Ge2": "4 Pt at 2.51 Å, 4 Ge at 2.95 Å and 4 Ca at 3.40 Å [distorted cuboctahedron]", "Ge3": "3 Pt (1 at 2.52 and 2 at 2.62 Å), 2 Nb at 2.62 Å and 4 Ca at 3.20 Å"}, "lowest_mixture_of_other_formulas": [{"formula": "CaPt2Ge2", "space_group": "P2_1/c", "share_of_atoms": 0.5, "formation_energy_eV_per_atom": -0.848, "structure_is_from": "OQMD"}, {"formula": "CaPtGe", "space_group": "Pnma", "share_of_atoms": 0.18, "formation_energy_eV_per_atom": -0.979, "structure_is_from": "the Materials Project"}, {"formula": "Nb5Ge3", "space_group": "I4/mcm", "share_of_atoms": 0.16, "formation_energy_eV_per_atom": -0.555, "structure_is_from": "Alexandria"}, {"formula": "CaPtGe2", "space_group": "Immm", "share_of_atoms": 0.16, "formation_energy_eV_per_atom": -0.787, "structure_is_from": "the Materials Project"}], "energy_above_that_mixture_meV_per_atom": 57}, "notes_on_the_results": {"notes": ["The formation energy is relative to fcc Ca, bcc Nb, fcc Pt and diamond Ge.", "No lower state came from starting with parallel or opposed spins."]}, "run_times": {"relaxation_and_ground_state": ["The learned potential PET-MAD, first guess at the structure, which DFT may not use (10 atoms): 13 s on 4 vCPUs (AMD EPYC).", "Our DFT code, r²SCAN single point, 8 runs (10 atoms): from 13 s (196 k-points, light settings) to 27 s (196 k-points, spin-polarised, light settings) on 4 vCPUs (AMD EPYC), summing to 2.6 min.", "Our DFT code, r²SCAN single point, 3 runs (20 atoms, spin-polarised, light settings): from 18 s (100 k-points) to 27 s (128 k-points) on 16 vCPUs (AMD EPYC), summing to 69 s.", "Our DFT code, r²SCAN relaxation (10 atoms, 196 k-points, 5 steps): 26 s on 4 vCPUs (AMD EPYC).", "Our DFT code, r²SCAN single point with band energies (10 atoms, 256 k-points, bands at 115 k-points): 15 s on 16 vCPUs (AMD EPYC).", "Our DFT code, r²SCAN single point with density of states (10 atoms, 147 k-points, 1,176-point k-mesh for the density of states): 14 s on 16 vCPUs (AMD EPYC).", "Our DFT code, r²SCAN+SOC single point with density of states (10 atoms, 147 k-points, 1,176-point k-mesh for the density of states): 38 s on 16 vCPUs (AMD EPYC).", "Together these used 49 vCPU-minutes."]}}